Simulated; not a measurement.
{"formula": "LaAu4Ga2Al", "space_group": "R-3m", "property": "Mössbauer parameters", "of": {"nucleus": "197Au"}, "method": {"name": "r²SCAN", "program": "dft", "known_error": "Those of linear gold(I) were 11 to 38% too small, and those of square-planar gold(III) up to 1.9 mm/s off, most of all where the measured one is near zero."}, "notes": ["Spin–orbit coupling is left out, which can move the gradients at and beside Au. In our tests it moved some heavy elements' by next to nothing, and Bi's in Bi₂Se₃ by over half.", "The line was fitted to shifts from −1.47 to +2.45 mm/s, so one outside that range may be further off."], "caution": "Some of these results are doubtful; see the notes after them.", "structure": {"cell": {"a": 4.473, "c": 27.15}, "sites": [["La", "3a", 0, 0, 0], ["Au", "6c", 0, 0, 0.1401], ["Au", "6c", 0, 0, 0.4034], ["Ga", "6c", 0, 0, 0.2516], ["Al", "3b", 0, 0, 0.5]], "relaxed_in": "r²SCAN", "starting_structure": "a calculated one from the Alexandria database"}, "values": {"sites": {"Au1": {"isomer_shift_mm_per_s": null, "quadrupole_splitting_mm_per_s": 0.22, "Vzz_1e21_V_per_m2": 2.12, "asymmetry": 0, "Vzz_axis": "along c"}, "Au2": {"isomer_shift_mm_per_s": null, "quadrupole_splitting_mm_per_s": 1.25, "Vzz_1e21_V_per_m2": 11.7, "asymmetry": 0, "Vzz_axis": "along c (towards a neighbouring Al)"}}}, "ground_state": {"method": "r²SCAN", "program": "dft", "energy_above_hull_meV_per_atom": 84, "magnetic_order": "none"}, "notes_on_the_results": {"notes": ["The parameters are for atoms at rest. Velocities are for the γ ray of 77.3 keV. The splitting has the sign of eQVzz, for the ground level's tabulated quadrupole moment Q of +547 mb (Stone, IAEA, INDC(NDS)-0833, 2021). A site's number counts its element's sites in the structure's order.", "At Au1 the isomer shift comes out as +1.96 mm/s.", "At Au1, a coarser mesh of k-points changes the quadrupole splitting by 0.03 mm/s.", "At Au2 the isomer shift comes out as +5.47 mm/s.", "By Löwdin's projections in the DFT code, Au1's d orbitals hold 9.63 electrons, and dxy + dx²−y² − (dxz + dyz)/2 − dz² is −0.04, with z along the axis of Vzz; Au2's d orbitals hold 9.57 electrons, and dxy + dx²−y² − (dxz + dyz)/2 − dz² is 0.00, with z along the axis of Vzz. These counts move charge from anions to cations, so they compare only between sites with like neighbours, and to about 0.03 electron. A positive imbalance makes Vzz more positive, but uneven p orbitals, which aren't counted, often outweigh it.", "The isomer shift is against a source in Pt, from the density at the nucleus by a straight line that is fitted to the measured shifts of 12 sites. It misses those by nearly a fifth of their range, so the shift isn't given as a value."]}, "run_times": {"this_property": ["r²SCAN single point with electric field gradients (8 atoms, 2,700 k-points): 2.2 min on 4 vCPUs (Intel Xeon).", "r²SCAN single point with electric field gradients on a coarser k-mesh as a check (8 atoms, 1,372 k-points): 2.0 min on 4 vCPUs (Intel Xeon).", "r²SCAN single point (8 atoms, 722 k-points): 24 s on 4 vCPUs (AMD EPYC).", "Together these used 18 vCPU-minutes."]}}